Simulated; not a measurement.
{"formula": "RbTlPbO3", "space_group": "P2_1/m", "property": "spin–orbit splittings at the band edges", "method": {"name": "r²SCAN with spin–orbit coupling", "program": "dft", "known_error": "In our tests on 11 semiconductors with no atom heavier than tellurium, r²SCAN's split-off energies were typically 5% under the measured ones (in Carrier and Wei, arXiv:cond-mat/0403409), while its gaps are usually too narrow, and its spin splittings have had only one test against measurement (Sakano et al., arXiv:1205.3005)."}, "notes": ["The bands, and so the gap, were made self-consistent with spin–orbit coupling, with no atom moved.", "The crystal has an inversion, which with time reversal keeps every level twofold, so no band's spins are split.", "Coordinates of k are in the reciprocal axes of the conventional cell.", "The remaining notes are on the crystal's structure and ground state.", "The gap in r²SCAN is typically 20 to 30% too narrow, by our tests."], "structure": {"cell": {"a": 7.394, "b": 3.408, "c": 10.07, "beta": 95.2}, "sites": [["Rb", "2e", 0.1391, 0.25, 0.1869], ["Tl", "2e", 0.633, 0.25, 0.1136], ["Pb", "2e", 0.1966, 0.25, 0.5655], ["O", "2e", 0.1792, 0.25, 0.8352], ["O", "2e", 0.5755, 0.25, 0.8887], ["O", "2e", 0.8952, 0.25, 0.5753]], "relaxed_in": "r²SCAN", "starting_structure": "a calculated one from the Alexandria database"}, "values": {"r²SCAN_gap_without_the_coupling_eV": 1.5, "r²SCAN_gap_with_the_coupling_eV": 1.48, "valence_top_at": "zone-boundary point k = (0.5, 0, −0.5)", "conduction_bottom_at": "zone-boundary point k = (0, 0, 0.5)", "valence_spin_splitting_meV": 0, "valence_spin_splitting_coefficient_α_eV_Å": 0, "conduction_spin_splitting_meV": 0, "conduction_spin_splitting_coefficient_α_eV_Å": 0}, "ground_state": {"method": "r²SCAN", "program": "dft", "energy_above_hull_meV_per_atom": 70, "magnetic_order": "none"}, "notes_on_the_results": {"notes": ["Without the coupling, neither edge is a threefold level that lies clear of the other bands, so no split-off energy is given."]}, "run_times": {"this_property": ["r²SCAN+SOC single point with band energies (12 atoms, 36 k-points, with a search for the band edges over many further k-points): 27 s on 16 vCPUs (Intel Xeon)."]}}